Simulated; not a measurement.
{"formula": "InNbO4", "space_group": "C2/m", "property": "electric field gradients and quadrupole couplings", "method": {"name": "r²SCAN", "program": "dft", "known_error": "In our tests on 74 crystals, 83 quadrupole couplings of various elements lay typically 10% from the measured ones, and within 25% four times in five, though small ones can be far off."}, "notes": ["The gradients are for atoms at rest. Vzz is the tensor's principal value of largest size. A coupling is the size of eQVzz/h, for the isotope's tabulated quadrupole moment Q (Stone, IAEA, INDC(NDS)-0833, 2021). A site's number counts its element's sites in the structure's order.", "Spin–orbit coupling is left out, which can move the gradients at and beside In. In our tests it moved some heavy elements' by next to nothing, and Bi's in Bi₂Se₃ by over half.", "The remaining notes are on the crystal's structure and ground state.", "In a wide-gap oxide of Ti, V, Nb, Ta, Mo or W, the gap in r²SCAN is typically 0 to 15% below the measured edge of absorption, by our tests."], "caution": "Some of these results are doubtful; see the notes after them.", "structure": {"cell": {"a": 13.252, "b": 3.89, "c": 6.967, "beta": 107.35}, "sites": [["In", "4i", 0.1942, 0, 0.2986], ["Nb", "4i", 0.0985, 0, 0.7177], ["O", "4i", 0.0502, 0, 0.3695], ["O", "4i", 0.1312, 0, 0.9877], ["O", "4i", 0.2468, 0, 0.6472], ["O", "4i", 0.3731, 0, 0.3051]], "relaxed_in": "r²SCAN", "starting_structure": "a calculated one from the Open Quantum Materials Database"}, "values": {"sites": {"In": {"Vzz_1e21_V_per_m2": -6.11, "asymmetry": 0.58, "Vzz_axis": "along b", "isotope": "115In", "quadrupole_coupling_size_MHz": 114, "highest_NQR_line_MHz": 18.5}, "Nb": {"Vzz_1e21_V_per_m2": 2.21, "asymmetry": 0.62, "isotope": "93Nb", "quadrupole_coupling_size_MHz": 17.1, "highest_NQR_line_MHz": 2.76}, "O1": {"Vzz_1e21_V_per_m2": 3.83, "asymmetry": 0.2, "isotope": "17O", "quadrupole_coupling_size_MHz": 2.37, "highest_NQR_line_MHz": 0.706}, "O2": {"Vzz_1e21_V_per_m2": 3.12, "asymmetry": 0.34, "isotope": "17O", "quadrupole_coupling_size_MHz": 1.93, "highest_NQR_line_MHz": 0.567}, "O3": {"Vzz_1e21_V_per_m2": -2.18, "asymmetry": 0.9, "isotope": "17O", "quadrupole_coupling_size_MHz": 1.35, "highest_NQR_line_MHz": 0.362}, "O4": {"Vzz_1e21_V_per_m2": -3.89, "asymmetry": 0.95, "isotope": "17O", "quadrupole_coupling_size_MHz": 2.41, "highest_NQR_line_MHz": 0.643}}}, "ground_state": {"method": "r²SCAN", "program": "dft", "energy_above_hull_meV_per_atom": 45, "magnetic_order": "none"}, "notes_on_the_results": {"notes": ["By Löwdin's projections, In's p orbital along the axis of Vzz holds 0.37 electrons, and the two across it 0.38 each on average. These counts move charge from anions to cations, so they compare only between sites with like neighbours, and to about 0.03 electron. In our tests an imbalance of under 0.2 electron followed the gradient poorly.", "Where the asymmetry is near 1, Vzz's sign and axis say little.", "The remaining notes are on the crystal's structure and ground state.", "The crystal lies 45 meV per atom above another structure of this formula, a measured one (COD 1524100) in space group P2/c."]}, "run_times": {"this_property": ["r²SCAN single point with electric field gradients (12 atoms, 240 k-points): 13 s on 4 vCPUs (AMD EPYC).", "r²SCAN single point (12 atoms, 240 k-points): 17 s on 4 vCPUs (AMD EPYC).", "Together these used 2.0 vCPU-minutes."]}}